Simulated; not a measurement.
{"formula": "KCoF3", "space_group": "Pm-3m", "property": "the phonon spectrum, its stability, and the vibrational entropy and zero-point energy", "method": {"name": "harmonic phonons, starting from the crystal as relaxed in r²SCAN+U (U = 2.3 eV on Co)", "program": "dft", "settings": {"functional": "PBEsol"}, "run_in": "PBEsol", "as_run": ["The crystal was first relaxed again in that method, from 13.43 to 13.11 Å³ per atom. Its largest moment there is 2.44 μB, where r²SCAN+U gave 2.63.", "The LO–TO splitting is from Born charges and ε∞ found by perturbation theory with PBEsol."], "by_quantity": ["standard entropy: PBEsol, harmonic, at 298 K, on the crystal relaxed again in that", "heat capacity: PBEsol, harmonic, at constant volume, at 298 K, on the crystal relaxed again in that", "highest phonon at Γ without LO–TO splitting: PBEsol, harmonic, on the crystal relaxed again in that"], "in_general": "Force constants come from frozen waves, after relaxing the crystal again if the functional is another, and the LO–TO splitting from Born charges. Anharmonicity is left out, so a structure that heat keeps stable can have imaginary modes. Soft modes depend strongly on the cell, and therefore on the functional. Nine in ten simple crystals' entropies lie within 6% of measured ones (76 tests; CRC Handbook; Robie and Hemingway, 1995). The DFT code gives the forces and Born charges. Our own scripts find the force constants and frequencies at the calculated wavevectors. phonopy interpolates between them, and the scripts sum over its modes."}, "values": {"has_no_imaginary_phonon_by_PBEsol": true, "lowest_optical_phonon_at_Γ_(negative_if_imaginary)_by_PBEsol_in_cm⁻¹": 121, "highest_phonon_at_Γ_without_the_LO_shift_by_PBEsol_in_cm⁻¹": 424, "lowest_phonon_among_the_waves_that_double_the_cell_(negative_if_imaginary)_by_PBEsol_in_cm⁻¹": 55, "most_imaginary_phonon_(negative_or_0_if_there_is_none)_by_PBEsol_in_cm⁻¹": 0, "top_of_the_phonon_spectrum_by_PBEsol_in_cm⁻¹": 495, "mean_phonon_frequency_by_PBEsol_in_cm⁻¹": 210, "ratio_of_the_lowest_phonon_gap's_upper_edge_to_its_lower_(1_if_there_is_no_gap)_by_PBEsol": 1, "zero-point_energy_by_PBEsol_in_meV_per_atom": 39.0, "vibrational_entropy_at_298_K_by_PBEsol_in_J/(K·mol_of_atoms)": 29.5, "harmonic_heat_capacity_at_298_K_by_PBEsol_in_J/(K·mol_of_atoms)": 22.5}, "structure": {"cell": {"a": 4.064}, "sites": [["K", "1a", 0, 0, 0], ["Co", "1b", 0.5, 0.5, 0.5], ["F", "3c", 0, 0.5, 0.5]], "relaxed_in": "r²SCAN+U (U = 2.3 eV on Co)", "starting_structure": "a measured one from the Crystallography Open Database"}, "notes_on_the_results": {"notes": ["Harmonic phonons with PBEsol, by frozen waves at 6 distinct wavevectors, interpolated by phonopy from a superlattice that is at least 11 Å across. The crystal was first relaxed again in that method, from 13.43 to 13.11 Å³ per atom. Its largest moment there is 2.44 μB, where r²SCAN+U gave 2.63. With its moments it has less symmetry than is printed, which can split modes. The LO–TO splitting is from Born charges and ε∞ found by perturbation theory with PBEsol.", "Structure in PBEsol: {\"group\": \"Pm-3m\", \"cell\": {\"a\": 4.033}, \"sites\": [[\"K\", \"1a\", 0, 0, 0], [\"Co\", \"1b\", 0.5, 0.5, 0.5], [\"F\", \"3c\", 0, 0.5, 0.5]]} Neighbours: K has 12 F at 2.85 Å [KF₁₂ cuboctahedron]. Co has 6 F at 2.02 Å [CoF₆ octahedron]. F has 2 Co at 2.02 Å (180° apart) and 4 K at 2.85 Å. The shortest K–Co distance is 3.49 Å.", "Stability: no mode is imaginary at the wavevectors that were calculated, and the interpolation finds none between them, though it can miss a weak instability to a uniform strain.", "At Γ the optical modes are at 121 (×2), 125, 150 (×2), 182, 200, 219 (×2), 420 and 424 (×2) cm⁻¹. That is without the field of a longitudinal wave, with which the highest is 495 cm⁻¹. No mode elsewhere is higher.", "On the zone's boundary, where a wave doubles the cell, the lowest mode at each point is 55 cm⁻¹ at R, 60 cm⁻¹ at M and 92 cm⁻¹ at X. The softest has 100% of its kinetic energy on F, and moves the atoms mostly across the wavevector. F moves furthest.", "The spectrum has no gap wider than 6 cm⁻¹.", "The mean frequency is 210 cm⁻¹. By element it is 119 for K, 225 for Co and 235 for F. At 298 K the root-mean-square displacement along one axis is 0.127 Å for K, 0.077 Å for Co and 0.130 Å for F.", "The zero-point energy is 39.0 meV per atom, and the vibrational free energy, with it, is −6 meV per atom at 298 K, −126 at 600 K and −345 at 1000 K. At 298 K the entropy is 29.5 and the heat capacity at constant volume 22.5 J/(K·mol of atoms), which is 90% of 3R. These leave out anharmonicity, thermal expansion and the spins' part.", "Dispersion: every mode's frequency in cm⁻¹ along three lines from Γ, in the reciprocal axes of the conventional cell, up to the wave that doubles the primitive cell. A point with * is interpolated. At ζ = 0 the modes have the field of a long wave along that line. The moments make some equivalent directions unlike. Each line is only one of those, and its indices don't say how it lies beside the spins' layers.", "Along (ζ, 0, 0), ζ = 0: 0 (×3), 121, 123, 142, 150, 152, 182, 206, 219, 253, 421, 424, 493; ζ = 1/8*: 28, 29, 59, 119, 122, 149, 151, 153, 182, 205, 217, 258, 421, 423, 485; ζ = 1/4*: 56, 56, 105, 115, 118, 154, 156, 167, 178, 202, 211, 273, 420, 422, 463; ζ = 3/8*: 79, 81, 109, 111, 134, 157, 160, 171, 179, 199, 206, 297, 419, 422, 436; ζ = 1/2: 92, 99 (×2), 104, 144, 159, 163, 165, 181, 197, 205, 310, 419, 421, 422.", "Along (ζ, ζ, 0), ζ = 0: 0 (×3), 121, 122, 143, 150, 151, 182, 212, 219, 251, 422, 424, 491; ζ = 1/8*: 41, 46, 79, 119, 129, 144, 150, 158, 178, 209, 224, 257, 408, 422, 487; ζ = 1/4*: 78, 78, 114, 124, 128, 150, 156, 167, 184, 199, 242, 269, 363, 420, 476; ζ = 3/8*: 82, 101, 114, 120, 123, 159, 162, 171, 181, 223, 267, 277, 308, 418, 465; ζ = 1/2: 60, 102, 118, 118, 142, 158, 164, 166, 179, 241, 269, 278, 288, 417, 459.", "Along (ζ, ζ, ζ), ζ = 0: 0 (×3), 121 (×2), 145, 150 (×2), 182, 219 (×2), 248, 424 (×2), 488; ζ = 1/8*: 52 (×2), 97, 126 (×2), 138, 157 (×2), 170, 223 (×2), 256, 407 (×2), 489; ζ = 1/4: 86 (×2), 119, 124 (×2), 136, 176, 182 (×2), 233 (×2), 267, 361 (×2), 491; ζ = 3/8*: 81 (×2), 87, 119 (×2), 119, 212 (×2), 217, 244 (×2), 264, 305 (×2), 491; ζ = 1/2: 55, 56 (×2), 122 (×2), 127, 219 (×2), 231, 257, 263 (×2), 269 (×2), 490."]}, "run_times": {"this_calculation": ["PBEsol single point, 3 runs (10 atoms, spin-polarised): from 3 s (4×4×4 k-mesh) to 13 s (8×8×8 k-mesh) on 4 vCPUs (AMD EPYC), summing to 28 s.", "PBEsol single point, 30 runs (spin-polarised): from 21 s (10 atoms, 8×8×8 k-mesh) to 3.1 min (20 atoms, 256 k-points) on 16 vCPUs, summing to 31 min.", "PBEsol relaxation (10 atoms, 5×5×5 k-mesh, spin-polarised, 6 steps): 26 s on 4 vCPUs (AMD EPYC).", "PBEsol relaxation (10 atoms, 7×7×7 k-mesh, spin-polarised, 2 steps): 5 s on 16 vCPUs (AMD EPYC).", "PBEsol single point with band energies (10 atoms, 7×7×7 k-mesh, bands at 112 k-points, spin-polarised): 7 s on 16 vCPUs (AMD EPYC).", "PBEsol single point with band energies (10 atoms, 7×7×7 k-mesh, bands at 12 k-points, spin-polarised): 12 s on 4 vCPUs (AMD EPYC).", "PBEsol DFPT permittivity and Born charges with their ground state (10 atoms, 7×7×7 k-mesh, 8×8×8 k-mesh for the field's response in a reduced basis, spin-polarised): 70 s on 16 vCPUs (AMD EPYC).", "phonopy, phonon spectrum and thermal properties from given force constants (5 atoms): 2 s on 4 vCPUs (Intel Xeon).", "phonopy, phonon dispersion from given force constants (5 atoms): 1 s on 4 vCPUs (Intel Xeon).", "Together these used 8.8 vCPU-hours."]}}